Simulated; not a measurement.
{"formula": "Ba2NiWO6", "space_group": "Fm-3m", "property": "formation and cohesive energy", "units": {"formation energy": "eV per atom", "cohesive energy": "eV per atom"}, "notes": ["The measured volume is a single paper's, mostly at room temperature, and other papers' can differ from it by 1 or 2%.", "These energies are for 0 K, without zero-point motion, and without spin–orbit coupling unless their method names it.", "The starting structure is a measured one from the Crystallography Open Database, with 10 atoms in the primitive cell.", "The ground states with a U are in r²SCAN+U (U = 2.4 eV on Ni and 3 eV on W) and PBE+U (U = 6.2 eV on Ni and 6.2 eV on W).", "Each ground state has the lowest of a few collinear magnetic orders, which needn't be the real crystal's.", "A method without structure_from relaxed the crystal itself. Its time sums all of its runs on this crystal, with any search of magnetic orders. A method with structure_from starts from that ground state, whose runs its time leaves out, and so does one with relaxed_again_from, which then relaxes the crystal by its own method. Runs on elements and free atoms, which many crystals share, are mostly left out too. Machines differ, so like runs' times can differ severalfold. K-points are counted before symmetry."], "notes_on_several_methods": [{"methods": ["B3LYP", "HSE06", "HSE06+D3", "HSEsol", "PBE0", "r²SCAN0", "r²SCANh", "HSE06, corrected for spin–orbit coupling"], "note": "Elemental Ni's magnetic order and energy are in doubt, since its d orbitals have several states. In our tests in HSE06, a ferromagnet of lower symmetry lay 0.05 eV per atom below the cubic one that was compared."}], "calculated": {"the local density approximation": [{"method": "LDA", "program": "our DFT code", "notes": ["Its PAW files were made for PBE, and in tests two programs' LDA formation energies typically differed by 0.01 eV per atom, and by 0.02 in oxides."], "values": {"formation energy": -2.64}, "volume_above_measured_percent": -5.4, "magnetic_order": "antiferromagnetic", "vCPU_hours": 0.24, "longest_run": "Our DFT code, LDA single point (20 atoms, 196 k-points, spin-polarised): 33 s on 4 vCPUs (Intel Xeon)"}], "GGAs": [{"method": "BLYP", "program": "our DFT code", "values": {"formation energy": -2.407}, "volume_above_measured_percent": 6.8, "magnetic_order": "antiferromagnetic", "vCPU_hours": 0.38, "longest_run": "Our DFT code, BLYP single point (20 atoms, 196 k-points, spin-polarised): 70 s on 4 vCPUs (Intel Xeon)"}, {"method": "PBE", "program": "our DFT code", "values": {"formation energy": -2.297}, "volume_above_measured_percent": 2.4, "magnetic_order": "antiferromagnetic", "vCPU_hours": 0.3, "longest_run": "Our DFT code, PBE single point (20 atoms, 196 k-points, spin-polarised): 70 s on 4 vCPUs (Intel Xeon)"}, {"method": "PBEsol", "program": "our DFT code", "values": {"formation energy": -2.388}, "volume_above_measured_percent": -2.3, "magnetic_order": "antiferromagnetic", "vCPU_hours": 0.37, "longest_run": "Our DFT code, PBEsol single point (20 atoms, 196 k-points, spin-polarised): 59 s on 4 vCPUs (Intel Xeon)"}, {"method": "revPBE", "program": "our DFT code", "values": {"formation energy": -2.139}, "volume_above_measured_percent": 5.0, "magnetic_order": "antiferromagnetic", "vCPU_hours": 0.33, "longest_run": "Our DFT code, revPBE single point (20 atoms, 196 k-points, spin-polarised): 70 s on 4 vCPUs (Intel Xeon)"}, {"method": "RPBE", "program": "our DFT code", "values": {"formation energy": -2.124}, "volume_above_measured_percent": 6.0, "magnetic_order": "antiferromagnetic", "vCPU_hours": 0.27, "longest_run": "Our DFT code, RPBE single point (20 atoms, 196 k-points, spin-polarised): 32 s on 4 vCPUs (Intel Xeon)"}], "GGAs with dispersion forces": [{"method": "BEEF-vdW", "program": "VASP 6.6.1", "values": {"formation energy": -2.354}, "volume_above_measured_percent": 4.1, "magnetic_order": "antiferromagnetic"}, {"method": "optB86b-vdW", "program": "VASP 6.6.1", "values": {"formation energy": -2.52}, "volume_above_measured_percent": -0.1, "magnetic_order": "antiferromagnetic"}, {"method": "optB88-vdW", "program": "VASP 6.6.1", "values": {"formation energy": -2.604}, "volume_above_measured_percent": 1.1, "magnetic_order": "antiferromagnetic"}, {"method": "PBE+D3", "program": "our DFT code", "values": {"formation energy": -2.372}, "volume_above_measured_percent": 0.2, "magnetic_order": "antiferromagnetic", "vCPU_hours": 0.29, "longest_run": "Our DFT code, PBE+D3 single point (20 atoms, 196 k-points, spin-polarised): 69 s on 4 vCPUs (Intel Xeon)"}, {"method": "rev-vdW-DF2", "program": "VASP 6.6.1", "values": {"formation energy": -2.5}, "volume_above_measured_percent": 0.1, "magnetic_order": "antiferromagnetic"}, {"method": "revPBE+D3", "program": "our DFT code", "values": {"formation energy": -2.278}, "volume_above_measured_percent": 0.7, "magnetic_order": "antiferromagnetic", "vCPU_hours": 0.28, "longest_run": "Our DFT code, revPBE+D3 single point (20 atoms, 196 k-points, spin-polarised): 32 s on 4 vCPUs (Intel Xeon)"}, {"method": "rVV10", "program": "VASP 6.6.1", "values": {"formation energy": -2.54}, "volume_above_measured_percent": 3.4, "magnetic_order": "antiferromagnetic"}, {"method": "vdW-DF-cx", "program": "VASP 6.6.1", "values": {"formation energy": -2.465}, "volume_above_measured_percent": -1.4, "magnetic_order": "antiferromagnetic"}, {"method": "vdW-DF2", "program": "VASP 6.6.1", "values": {"formation energy": -2.648}, "volume_above_measured_percent": 8.9, "magnetic_order": "antiferromagnetic"}, {"method": "vdW-DF3-opt2", "program": "VASP 6.6.1", "values": {"formation energy": -2.536}, "volume_above_measured_percent": -0.4, "magnetic_order": "antiferromagnetic"}], "meta-GGAs": [{"method": "LAK", "program": "VASP 6.6.1", "values": {"formation energy": -2.69}, "volume_above_measured_percent": 3.6, "magnetic_order": "antiferromagnetic"}, {"method": "MS2", "program": "VASP 6.6.1", "values": {"formation energy": -2.473}, "volume_above_measured_percent": -0.6, "magnetic_order": "antiferromagnetic"}, {"method": "revTPSS", "program": "VASP 6.6.1", "notes": ["In our tests this functional took one or more elements, which it isn't run on, to energies that seem too low by over 0.1 eV per atom. A compound could do the same."], "values": {"formation energy": -2.358}, "volume_above_measured_percent": -0.3, "magnetic_order": "antiferromagnetic"}, {"method": "r²SCAN", "program": "our DFT code", "values": {"formation energy": -2.624, "cohesive energy": 6.0}, "volume_above_measured_percent": 0.2, "magnetic_order": "antiferromagnetic", "vCPU_hours": 0.4, "longest_run": "Our DFT code, r²SCAN single point (20 atoms, 256 k-points, spin-polarised): 21 s on 16 vCPUs (AMD EPYC)"}, {"method": "r²SCAN", "program": "VASP 6.6.1", "values": {"formation energy": -2.632, "cohesive energy": 5.98}, "volume_above_measured_percent": 0.3, "magnetic_order": "antiferromagnetic"}, {"method": "r²SCAN+D3", "program": "our DFT code", "values": {"formation energy": -2.662}, "volume_above_measured_percent": -0.7, "magnetic_order": "antiferromagnetic", "vCPU_hours": 0.4, "longest_run": "Our DFT code, r²SCAN+D3 single point with band energies (20 atoms, 256 k-points, bands at 58 k-points, spin-polarised): 23 s on 16 vCPUs (AMD EPYC)"}, {"method": "r²SCAN+D4", "program": "our DFT code", "values": {"formation energy": -2.663}, "volume_above_measured_percent": -0.5, "magnetic_order": "antiferromagnetic", "vCPU_hours": 0.39, "longest_run": "Our DFT code, r²SCAN+D4 single point with band energies (20 atoms, 256 k-points, bands at 11 k-points, spin-polarised): 21 s on 16 vCPUs (AMD EPYC)"}, {"method": "r²SCAN+rVV10", "program": "our DFT code", "values": {"formation energy": -2.694, "cohesive energy": 6.18}, "volume_above_measured_percent": -0.9, "magnetic_order": "antiferromagnetic", "vCPU_hours": 0.32, "longest_run": "Our DFT code, r²SCAN+rVV10 single point (20 atoms, 32 k-points, spin-polarised, light settings): 23 s on 4 vCPUs (Intel Xeon)"}, {"method": "r²SCAN+rVV10, corrected for spin–orbit coupling", "program": "our DFT code", "structure_from": "r²SCAN+rVV10", "spin_orbit_shift_from": {"formation energy": "r²SCAN+rVV10+SOC in our DFT code"}, "values": {"formation energy": -2.688}, "vCPU_hours": 0.24, "longest_run": "Our DFT code, r²SCAN+rVV10+SOC single point with band energies (20 atoms, 36 k-points, bands at 9 k-points): 55 s on 16 vCPUs (AMD EPYC)"}, {"method": "r²SCAN, corrected for spin–orbit coupling", "program": "our DFT code", "structure_from": "r²SCAN", "spin_orbit_shift_from": {"formation energy": "r²SCAN+SOC in our DFT code"}, "values": {"formation energy": -2.618}, "vCPU_hours": 0.21, "longest_run": "Our DFT code, r²SCAN+SOC single point with band energies (20 atoms, 36 k-points, bands at 10 k-points): 48 s on 16 vCPUs (AMD EPYC)"}], "functionals with a Hubbard U": [{"method": "PBE+U", "program": "our DFT code", "is_fitted_to_such_measurements": true, "notes": ["The reference energies of O₂, F₂, Cl₂ and each metal with a U, and most values of U, were fitted to measured formation enthalpies, which may have included this crystal's."], "values": {"formation energy": -2.531}, "volume_above_measured_percent": 3.9, "magnetic_order": "antiferromagnetic", "vCPU_hours": 0.28, "longest_run": "Our DFT code, PBE+U single point with band energies (20 atoms, 256 k-points, bands at 30 k-points, spin-polarised): 19 s on 16 vCPUs (AMD EPYC)"}, {"method": "r²SCAN+U", "program": "our DFT code", "is_fitted_to_such_measurements": true, "notes": ["The formation energy isn't corrected for the coupling, since this method fits the reference for elemental W to measurements.", "The reference energies of O₂, F₂, Cl₂ and each metal with a U, and most values of U, were fitted to measured formation enthalpies, which may have included this crystal's."], "values": {"formation energy": -2.617}, "volume_above_measured_percent": 0.9, "magnetic_order": "antiferromagnetic", "vCPU_hours": 0.34, "longest_run": "Our DFT code, r²SCAN+U single point with band energies (20 atoms, 256 k-points, bands at 33 k-points, spin-polarised): 22 s on 16 vCPUs (AMD EPYC)"}], "hybrid functionals": [{"method": "B3LYP", "program": "our DFT code", "values": {"formation energy": -2.623}, "volume_above_measured_percent": 3.7, "magnetic_order": "antiferromagnetic", "vCPU_hours": 1.7, "longest_run": "Our DFT code, B3LYP relaxation (20 atoms, 16 k-points, spin-polarised, 5 steps): 69 s on 16 vCPUs (AMD EPYC)"}, {"method": "HSE06", "program": "our DFT code", "values": {"formation energy": -2.507}, "volume_above_measured_percent": 0.1, "magnetic_order": "antiferromagnetic", "vCPU_hours": 1.4, "longest_run": "Our DFT code, HSE06 relaxation (20 atoms, 16 k-points, spin-polarised, 5 steps): 46 s on 16 vCPUs (AMD EPYC)", "notes_on_the_results": {"notes": ["Its formation energy is from bcc Ba (space group Im-3m), fcc Ni (space group Fm-3m, antiferromagnetic in the lowest state that our search found in HSE06, unlike the real metal), bcc W (space group Im-3m) and O₂ molecules."]}}, {"method": "HSE06+D3", "program": "our DFT code", "values": {"formation energy": -2.6}, "volume_above_measured_percent": -2.7, "magnetic_order": "antiferromagnetic", "vCPU_hours": 1.4, "longest_run": "Our DFT code, HSE06+D3 relaxation (20 atoms, 16 k-points, spin-polarised, 5 steps): 49 s on 16 vCPUs (AMD EPYC)"}, {"method": "HSEsol", "program": "our DFT code", "values": {"formation energy": -2.592}, "volume_above_measured_percent": -3.0, "magnetic_order": "antiferromagnetic", "vCPU_hours": 2.5, "longest_run": "Our DFT code, HSEsol relaxation (20 atoms, 16 k-points, spin-polarised, 5 steps): 2.4 min on 16 vCPUs (AMD EPYC)"}, {"method": "PBE0", "program": "our DFT code", "values": {"formation energy": -2.53}, "volume_above_measured_percent": 0.0, "magnetic_order": "antiferromagnetic", "vCPU_hours": 1.5, "longest_run": "Our DFT code, PBE0 relaxation (20 atoms, 16 k-points, spin-polarised, 5 steps): 64 s on 16 vCPUs (AMD EPYC)", "notes_on_the_results": {"notes": ["Its formation energy is from bcc Ba (space group Im-3m), fcc Ni (space group Fm-3m, antiferromagnetic in the lowest state that our search found in PBE0, unlike the real metal), bcc W (space group Im-3m) and O₂ molecules."]}}, {"method": "r²SCAN0", "program": "our DFT code", "values": {"formation energy": -2.747}, "volume_above_measured_percent": -0.9, "magnetic_order": "antiferromagnetic", "vCPU_hours": 1.6, "longest_run": "Our DFT code, r²SCAN0 single point with band energies (20 atoms, 25 k-points, bands at 4 k-points, spin-polarised): 69 s on 16 vCPUs (AMD EPYC)", "notes_on_the_results": {"notes": ["Its formation energy is from bcc Ba (space group Im-3m), fcc Ni (space group Fm-3m, antiferromagnetic in the lowest state that our search found in r²SCAN0, unlike the real metal), bcc W (space group Im-3m) and O₂ molecules."]}}, {"method": "r²SCANh", "program": "our DFT code", "values": {"formation energy": -2.678}, "volume_above_measured_percent": -0.2, "magnetic_order": "antiferromagnetic", "vCPU_hours": 1.4, "longest_run": "Our DFT code, r²SCANh single point (20 atoms, 16 k-points, spin-polarised): 62 s on 16 vCPUs (AMD EPYC)"}, {"method": "HSE06, corrected for spin–orbit coupling", "program": "our DFT code", "structure_from": "HSE06", "spin_orbit_shift_from": {"formation energy": "r²SCAN+SOC in our DFT code"}, "values": {"formation energy": -2.502}, "vCPU_hours": 0.23, "longest_run": "Our DFT code, r²SCAN+SOC single point with band energies (20 atoms, 36 k-points, bands at 10 k-points): 52 s on 16 vCPUs (AMD EPYC)", "notes_on_the_results": {"notes": ["Its formation energy is from bcc Ba (space group Im-3m), fcc Ni (space group Fm-3m, antiferromagnetic in the lowest state that our search found in HSE06, unlike the real metal), bcc W (space group Im-3m) and O₂ molecules."]}}]}, "without_a_value": [{"methods": ["AM05 in VASP"], "why": "It ran, and gave no value of this that we count. Its report says: Elemental O couldn't be calculated in AM05, so there is no formation energy."}, {"methods": ["SCAN in VASP"], "why": "Our set-up doesn't run it."}, {"methods": ["OFR2 in VASP"], "why": "Our set-up doesn't run it."}]}